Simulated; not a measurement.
{"formula": "EuRu4Sb12", "space_group": "Im-3", "property": "relaxed structure and ground state", "method": {"name": "r²SCAN0", "program": "dft", "in_general": "The crystal is relaxed with density functional theory in a plane-wave PAW code, using r²SCAN0, a hybrid of r²SCAN with a quarter of exact exchange, with spin. DFT starts from a learned potential's guess (PET-MAD or PET-OMat) where that lies near the starting structure, and from the starting structure too where the guess goes far. A few collinear magnetic orders are tried wherever a moment survives, and the relaxation keeps the starting symmetry unless such an order lowers it. All this is at 0 K, for perfectly ordered crystals, without zero-point energy, spin–orbit coupling, a Hubbard U or long-range dispersion forces. Here r²SCAN relaxes each crystal first and searches its magnetic orders. r²SCAN0 then relaxes it again on a coarser k-mesh, and its energy is corrected to the usual mesh by the change that r²SCAN shows between the two. In HSE06, where we tested it, that leaves an error of about 2 meV per atom in an insulator, and up to 20 in a metal. Where both functionals give a crystal no moments and a gap of over 0.15 eV, and r²SCAN shows that the coarser mesh displaces its structure, that is corrected in the same way."}, "notes": ["Eu's 4f electrons are in the valence. Functionals often place such levels poorly, and we haven't tested r²SCAN0 on them.", "r²SCAN0 began from r²SCAN's result, and ran on a coarser k-mesh. Its energy is corrected to the usual mesh by the change that r²SCAN shows between the two, which in a metal leaves it uncertain by 5 to 20 meV per atom."], "caution": "Some of these results are doubtful; see the notes after them.", "structure": {"cell": {"a": 9.257}, "sites": [["Eu", "2a", 0, 0, 0], ["Ru", "8c", 0.25, 0.25, 0.25], ["Sb", "24g", 0, 0.1584, 0.3441]], "relaxed_in": "r²SCAN0", "starting_structure": "a calculated one from the Materials Project", "before_relaxation": {"space_group": "Im-3", "cell": {"a": 9.341}, "sites": [["Eu", "2a", 0, 0, 0], ["Ru", "8c", 0.25, 0.25, 0.25], ["Sb", "24g", 0, 0.1584, 0.3419]]}}, "values": {"volume_Å3_per_atom": 23.33, "density_g_per_cm3": 8.45, "formation_energy_eV_per_atom": -0.51, "band_gap_eV": 0.0, "magnetic_order": "ferromagnetic", "net_spin_moment_μB_per_formula_unit": 7.0, "largest_atomic_spin_moment_μB": 6.99}, "notes_on_the_results": {"notes": ["Relaxed EuRu₄Sb₁₂: space group Im-3, 17 atoms in the primitive cell, 23.33 Å³ per atom, 8.45 g/cm³", "Neighbours: Eu has 12 Sb at 3.51 Å. Ru has 6 Sb at 2.61 Å [octahedron, angles 83 to 97°]. Sb has 2 Ru at 2.61 Å (125° apart), 2 Sb at 2.89 and 2.93 Å and 1 Eu at 3.51 Å [4 more Sb at 3.48 Å].", "Formation energy: −0.510 eV per atom, from distorted bcc Eu (space group Cmme, antiferromagnetic in the lowest state that our search found in r²SCAN0), hcp Ru (space group P6_3/mmc) and rhombohedral Sb (space group R-3m).", "Magnetism: undecided, since r²SCAN0 can't rank its best parallel and opposed orders. The results here are for the one that is ferromagnetic, with a net moment of 7.00 μB per formula unit (μ₀M = 0.206 T). The moments within atomic spheres, whose radii are about 0.4 of each atom's shortest bond and so grow with it, are Eu 6.99 μB. r²SCAN searched the magnetic orders from three collinear starts, and its best with opposed spins was then relaxed in r²SCAN0 too. In r²SCAN0 that lies 37 meV per Eu above parallel spins, give or take 340 on these k-meshes, which is too little to rank them. In r²SCAN itself, the best order with opposed spins lies 3.8 meV per Eu above parallel spins.", "r²SCAN had relaxed the crystal to 23.97 Å³ per atom.", "Band gap (r²SCAN0): none, so it is a metal. The run keeps the crystal's symmetry, so it would miss a gap that needs orbitals or charges to order."]}, "run_times": {"this_calculation": ["r²SCAN single point, 5 runs (spin-polarised): from 12 s (17 atoms, 2×2×2 k-mesh) to 72 s (17 atoms, 108 k-points, light settings) on 4 vCPUs (Intel Xeon), summing to 3.5 min.", "r²SCAN single point, 7 runs (spin-polarised): from 8 s (17 atoms, 128 k-points, light settings) to 58 s (34 atoms, 64 k-points, light settings) on 16 vCPUs, summing to 3.0 min.", "r²SCAN relaxation (17 atoms, 5×5×5 k-mesh, spin-polarised, 5 steps): 17 s on 16 vCPUs (AMD EPYC).", "r²SCAN0 single point, 2 runs (17 atoms, 2×2×2 k-mesh, spin-polarised): 76 s to 2.3 min each on 16 vCPUs.", "r²SCAN0 single point (34 atoms, 4 k-points, spin-polarised): 2.4 min on 32 vCPUs (AMD EPYC).", "PBEsol+U single point, 4 runs (spin-polarised): from 9 s (17 atoms, 2×2×2 k-mesh) to 25 s (34 atoms, 4 k-points) on 4 vCPUs (Intel Xeon), summing to 62 s.", "PBEsol+U search for the lowest filling of the orbitals, 2 runs (spin-polarised, light settings): 18 s (17 atoms, 2×2×2 k-mesh) and 57 s (34 atoms, 4 k-points) on 4 vCPUs (Intel Xeon).", "r²SCAN0 single point (34 atoms, 4 k-points, spin-polarised): 39 s on 32 vCPUs (AMD EPYC).", "r²SCAN0 relaxation (34 atoms, 4 k-points, spin-polarised, 5 steps): 82 s on 32 vCPUs (AMD EPYC).", "r²SCAN0 relaxation (17 atoms, 2×2×2 k-mesh, spin-polarised, 6 steps): 4.5 min on 16 vCPUs (AMD EPYC).", "Together these used 5.8 vCPU-hours."]}}